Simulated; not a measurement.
{"formula": "PdSnSe2", "space_group": "Pmn2_1", "property": "relaxed structure and formation energy", "method": {"name": "r²SCAN", "program": "dft", "known_error": "On compounds other than oxides and halides in our tests, it missed measured formation enthalpies by 0.06 eV per atom and volumes by 1.6% on average. Its competing phases and elements may have used any of our builds. Put on one zero, their energies agreed within 0.13 meV per atom in nine of ten, but about one magnetic run in fifty ended in another state."}, "notes": ["A learned potential took the relaxation's first steps, and DFT finished it. No distortion of lower symmetry was looked for, except any that an order of spins or orbitals brings, so the crystal may be unstable against one.", "The values with spin–orbit coupling rest on a further run, with no atom moved. All the others leave it out.", "The hull is built from a list of measured and predicted phases of these elements, in the same method. Most of those were relaxed by a learned potential and then loosely by DFT, which in a few left the potential's cell as it was.", "In our tests the cohesive energies of 22 transition metals missed by 0.4 eV per atom on average, and a compound carries its elements' errors in proportion.", "The states at the Fermi level are averaged over about 0.1 eV.", "A label such as Se1 counts that element's sites, in the structure's order.", "The formation energy is relative to fcc Pd (ferromagnetic in r²SCAN, unlike the real metal; the moments lower that metal by about 10 meV per Pd atom), grey Sn and trigonal Se.", "Our list of phases has no other structure of this formula, so none was compared."], "structure": {"cell": {"a": 4.009, "b": 8.708, "c": 5.053}, "sites": [["Pd", "2a", 0, 0.1766, 0], ["Sn", "2a", 0, 0.709, 0.1707], ["Se", "2a", 0, 0.3969, 0.3156], ["Se", "2a", 0, 0.9325, 0.7632]], "relaxed_in": "r²SCAN", "before_relaxation": {"source": "a calculated one from the Alexandria database", "space_group": "Pmn2_1", "cell": {"a": 4.074, "b": 8.759, "c": 5.08}, "sites": [["Pd", "2a", 0, 0.1757, 0], ["Sn", "2a", 0, 0.7095, 0.1694], ["Se", "2a", 0, 0.3961, 0.3152], ["Se", "2a", 0, 0.9323, 0.7571]]}}, "values": {"formation_energy_eV_per_atom": -0.413, "energy_above_hull_meV_per_atom": 39, "cohesive_energy_eV_per_atom": 3.52, "band_gap_eV": 0.0, "states_at_fermi_level_per_eV_per_atom": 0.23, "unenhanced_sommerfeld_coefficient_mJ_per_K2_per_mol_of_atoms": 0.55, "density_g_per_cm3": 7.21, "volume_Å3_per_atom": 22.05, "magnetic_order": "none", "formation_energy_with_spin_orbit_eV_per_atom": -0.408, "band_gap_with_spin_orbit_eV": 0.0, "states_at_fermi_level_with_spin_orbit_per_eV_per_atom": 0.24, "dimensions_of_bonding": 3, "is_polar": true, "nearest_neighbours_Å": {"Pd–Se": 2.44, "Pd–Sn": 2.79}, "neighbours": {"Pd": "4 Se (1 at 2.44, 1 at 2.49 and 2 at 2.59 Å) and 2 Sn at 2.79 Å [PdSe₄, all to one side, with angles of 86, 87, 102 and 170°]", "Sn": "2 Pd at 2.79 Å and 4 Se (1 at 2.81, 1 at 2.83 and 2 at 2.84 Å) [SnSe₄, all to one side, with angles of 76, 81, 90 and 148°]", "Se1": "1 Pd at 2.49 Å and 3 Sn (1 at 2.81 and 2 at 2.84 Å)", "Se2": "3 Pd (1 at 2.44 and 2 at 2.59 Å) and 1 Sn at 2.83 Å"}, "lowest_mixture_of_other_formulas": [{"formula": "SnSe2", "space_group": "P-3m1", "share_of_atoms": 0.375, "formation_energy_eV_per_atom": -0.426, "structure_is_from": "the Materials Project"}, {"formula": "PdSnSe", "space_group": "Pca2_1", "share_of_atoms": 0.375, "formation_energy_eV_per_atom": -0.521, "structure_is_from": "our own calculations"}, {"formula": "PdSe", "space_group": "P4_2/m", "share_of_atoms": 0.25, "formation_energy_eV_per_atom": -0.389, "structure_is_from": "the Materials Project"}], "energy_above_that_mixture_meV_per_atom": 39}, "notes_on_the_results": {"notes": ["Through its 4 Se, Pd shares edges with 2 Sn, and corners with 6 Pd (Pd–Se–Pd 102 to 125°) and 2 Sn. Through its 4 Se, Sn shares edges with 2 Pd, and corners with 2 Pd and 6 Sn (Sn–Se–Sn 90 to 118°).", "The relaxed crystal is itself among the listed phases, one from Alexandria.", "No lower state came from starting with parallel spins.", "Its electrons could fill whole bands, but these overlap the next by at least 0.82 eV."]}, "run_times": {"relaxation_and_ground_state": ["The learned potential PET-MAD, first guess at the structure, which DFT may not use (8 atoms): 16 s on 4 vCPUs (AMD EPYC).", "r²SCAN single point, 5 runs (8 atoms): from 11 s (180 k-points, spin-polarised, light settings) to 24 s (504 k-points) on 4 vCPUs, summing to 77 s.", "r²SCAN relaxation (8 atoms, 210 k-points, 6 steps): 82 s on 4 vCPUs (Intel Xeon Platinum 8259CL).", "r²SCAN single point with band energies (8 atoms, 252 k-points, bands at 236 k-points): 28 s on 4 vCPUs (AMD EPYC).", "r²SCAN single point with density of states (8 atoms, 108 k-points, 864-point k-mesh for the density of states): 21 s on 4 vCPUs (AMD EPYC 9R45).", "r²SCAN+SOC single point with density of states (8 atoms, 108 k-points, 864-point k-mesh for the density of states): 24 s on 16 vCPUs (AMD EPYC).", "Together these used 21 vCPU-minutes."]}}